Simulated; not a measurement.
{"formula": "RbLiSO4", "space_group": "P2_1/c", "property": "effective masses", "method": {"name": "r²SCAN without spin–orbit coupling or phonons, as the bare bands' conductivity masses, averaged over each edge's carriers at 300 K", "program": "The DFT code and BoltzTraP2 26.3.1", "known_error": "We have no test on bands as narrow as its holes', whose masses depend strongly on the functional, and whose real carriers often hop as small polarons, while in our tests the electrons' masses of 12 semiconductors were 8% off HSE06's."}, "notes": ["A carrier's mass is the harmonic mean over directions.", "The distance to the next band is the least at one k-point, among the states within 0.1 eV of the edge.", "A density-of-states mass gives the effective density of states at 300 K, and can lie under the conductivity mass where a band isn't parabolic.", "Coordinates of k are in the reciprocal axes of the conventional cell.", "The remaining notes are on the crystal's structure and ground state.", "The gap in r²SCAN is typically 20 to 30% too narrow, by our tests."], "caution": "Some of these results are doubtful; see the notes after them.", "structure": {"cell": {"a": 5.278, "b": 8.757, "c": 10.483, "beta": 119.88}, "sites": [["Rb", "4e", 0.0035, 0.0054, 0.2705], ["Li", "4e", 0.3343, 0.6804, 0.591], ["S", "4e", 0.3293, 0.2051, 0.076], ["O", "4e", 0.0444, 0.2353, 0.5503], ["O", "4e", 0.335, 0.0375, 0.0908], ["O", "4e", 0.3673, 0.2476, 0.9495], ["O", "4e", 0.4295, 0.7279, 0.788]], "relaxed_in": "r²SCAN", "starting_structure": "a measured one from the Crystallography Open Database"}, "values": {"electron_mass_mₑ": 0.58, "electron_masses_by_direction_mₑ": {"at 20° from [10−1]": 0.56, "at 21° from [101]": 0.57, "along b": 0.62}, "electron_density_of_states_mass_mₑ": 0.58, "effective_density_of_conduction_states_at_300_K_per_cm3": 1.1e+19, "conduction_bottom_at": "Γ", "distance_to_the_next_conduction_band_eV": 1.3, "hole_mass_mₑ": 15, "hole_masses_by_direction_mₑ": {"along b": 11, "at 27° from the normal to the bc plane": 13, "at 8° from [10−1]": 37}, "hole_density_of_states_mass_mₑ": 12, "effective_density_of_valence_states_at_300_K_per_cm3": 1.1e+21, "valence_top_at": "zone-boundary point k = (0.5, 0, 0)", "distance_to_the_next_valence_band_eV": 0.0}, "ground_state": {"method": "r²SCAN", "program": "dft", "energy_above_hull_meV_per_atom": 0, "magnetic_order": "none"}, "notes_on_the_results": {"notes": ["A check of the slopes at some points suggests that the interpolation makes the holes about 12% too heavy."]}, "run_times": {"this_property": ["r²SCAN single point with band energies, 5 runs (28 atoms, 24 k-points): from 13 s (bands at 46 k-points) to 30 s (bands at 320 k-points) on 16 vCPUs (AMD EPYC), summing to 1.9 min.", "r²SCAN single point with band energies (28 atoms, 24 k-points, bands at 1 k-point): 16 s on 4 vCPUs (AMD EPYC).", "BoltzTraP2, band interpolation and Boltzmann transport (28 atoms, 13 bands, 393 irreducible k-points): 5 s on 4 vCPUs (AMD EPYC).", "Together these used 31 vCPU-minutes."]}}